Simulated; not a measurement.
{"formula": "Sr6ZrO8", "space_group": "Fm-3m", "property": "Raman spectrum", "method": {"name": "harmonic modes at Γ, from force constants, Born charges and Raman tensors by perturbation theory in r²SCAN, with Placzek's formula for a powder's areas at 532 nm and 300 K, off resonance", "program": "The DFT code, with our own scripts for the modes, their symmetries and their areas", "known_error": "In our tests on 40 insulators, half of 110 measured Raman lines were met within 1.4%, and nine in ten within 7%; the line of largest area was the one that is measured strongest in 8 of 10 crystals (whose spectra we took from memory), and no efficiency was set against a measured one."}, "notes": ["Strongest means of largest area. Widths aren't calculated, and a narrow line may stand taller.", "Only a few kinds of bond are examined in naming a mode's motion, so it may also stretch others.", "The remaining notes are on the crystal's structure and ground state.", "The gap in r²SCAN is typically 20 to 30% too narrow, by our tests."], "structure": {"cell": {"a": 10.145}, "sites": [["Sr", "24d", 0, 0.25, 0.25], ["Zr", "4a", 0, 0, 0], ["O", "8c", 0.25, 0.25, 0.25], ["O", "24e", 0.211, 0, 0]], "relaxed_in": "r²SCAN", "starting_structure": "a calculated one from the Alexandria database"}, "values": {"lines_allowed_by_symmetry": 4, "strongest_line_cm-1": 324, "strongest_line_percent_of_area": 57, "strongest_line_efficiency_1e-9_per_cm_per_sr": 20, "total_efficiency_1e-9_per_cm_per_sr": 34, "lines": [{"frequency_cm-1": 324, "symmetry": "T2g", "area_percent_of_strongest": 100, "kinetic_energy_and_motion": "O 100%"}, {"frequency_cm-1": 396, "symmetry": "Eg", "area_percent_of_strongest": 60, "kinetic_energy_and_motion": "O 100%; stretches Zr–O antisymmetrically"}, {"frequency_cm-1": 457, "symmetry": "T2g", "area_percent_of_strongest": "<1", "kinetic_energy_and_motion": "O 100%; bends ZrO₆ groups"}, {"frequency_cm-1": 571, "symmetry": "A1g", "area_percent_of_strongest": 13, "kinetic_energy_and_motion": "O 100%; stretches Zr–O symmetrically"}], "optical_modes_by_where_symmetry_allows_them": {"Raman": "A1g + Eg + 2T2g", "infrared": "6T1u", "neither Raman nor infrared": "A2u + Eu + T1g + 3T2u"}, "mean_electronic_permittivity": 3.39}, "ground_state": {"method": "r²SCAN", "program": "dft", "energy_above_hull_meV_per_atom": 19, "magnetic_order": "none"}, "notes_on_the_results": {"notes": ["For the three strongest lines, the sites with at least 15% of the kinetic energy are: O1 (70%) and O2 (30%) in the T2g line at 324 cm⁻¹; O2 (100%) in the Eg line at 396 cm⁻¹; O2 (100%) in the A1g line at 571 cm⁻¹. An element's sites are numbered in the structure's order.", "A separate calculation of its harmonic spectrum, by frozen waves, found no imaginary mode at its own wavevectors."]}, "run_times": {"this_property": ["r²SCAN DFPT Γ-point phonons, permittivity and Born charges with their ground state (15 atoms, 4×4×4 k-mesh, further k-points of its own for the field's response): 73 s on 4 vCPUs (AMD EPYC 9R45).", "r²SCAN DFPT Raman tensors and χ⁽²⁾ with their ground state (15 atoms, 3×3×3 k-mesh, further k-points of its own for the field's response): 36 s on 16 vCPUs (AMD EPYC).", "Together these used 14 vCPU-minutes."]}}